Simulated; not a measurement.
{"formula": "KRhHfS3", "space_group": "P2_1/m", "property": "orbital make-up of the electronic states", "method": {"name": "r²SCAN, with Löwdin's projections of the states", "program": "our DFT code", "known_error": "In our tests on 61 crystals, our DFT code and VASP agreed within 0.05 eV on a centre and 1 point on a share nine times in ten, but another choice of orbitals often changes a share by 10 to 60% of itself, and typically moves a centre by 0.1 eV, or by 0.3 for an early metal's d and 0.7 for a metal's p."}, "notes": ["Our DFT code projects the states on free atoms' orbitals, made orthogonal by Löwdin's method, and our own script averages over energy, so counts and shares are approximate.", "A shell's centre is the mean energy of the middle 80% of its filled states, over all its element's atoms, and its marks are the means around their 10% and 90% points. Its count includes its share of the bonds, so a formally empty shell has one too.", "Energies are from the Fermi level, and states are counted down to −12 eV, or −17 for K 3p, Hf 5d and S 3p. A shell may have gaps between its marks, so its centre is a mean and needn't be a level. Weight in a distant band can pull a mark far out, and the centre too.", "Densities of states are of both spins, and are converged to about 5%, except beside narrow peaks and in dips. Those at the Fermi level are averaged over about 0.1 eV, so beside a steep edge they take in its tail.", "The empty d shell of K isn't projected on, though those of Ca, Sr and Ba are. So the other atoms' figures take in part of that weight, and can read up to about a fifth higher than they would beside one of those three.", "The rest of the states lies in shells that aren't named, such as most elements' outer s, or in no orbital, as between the atoms. Most metals' empty p shells aren't projected on, so their neighbours' counts and shares take in part of that weight.", "These states are calculated without spin–orbit coupling, which would split Hf 5d."], "values": {"filled_shells": {"K 3p": {"electrons_per_atom": 6.0, "centre_eV": -14.45, "lower_mark_eV": -14.7, "upper_mark_eV": -14.0}, "Rh 4d": {"electrons_per_atom": 8.1, "centre_eV": -2.82, "lower_mark_eV": -5.5, "upper_mark_eV": -0.7}, "Hf 5d": {"electrons_per_atom": 2.7, "centre_eV": null, "lower_mark_eV": null, "upper_mark_eV": -1.1}, "S 3p": {"electrons_per_atom": 4.7, "centre_eV": -3.83, "lower_mark_eV": -5.6, "upper_mark_eV": -1.5}}, "states_at_the_fermi_level_per_eV_per_atom": 0.29, "mean_states_per_eV_per_atom_in_ranges_from_the_fermi_level": {"−1.5 to 0 eV": 0.43, "−0.3 to 0 eV": 0.39, "0 to 0.3 eV": 0.32, "0 to 1.5 eV": 0.25}, "shares_at_the_fermi_level_percent": {"Rh 4d": 56, "S 3p": 30, "Hf 5d": 8, "the rest": 6}, "states_at_the_fermi_level_per_eV_per_atom_of_its_element": {"Rh 4d": 0.96, "Hf 5d": 0.14, "S 3p": 0.17}}, "structure": {"cell": {"a": 8.465, "b": 3.672, "c": 9.197, "beta": 109.97}, "sites": [["K", "2e", 0.2149, 0.25, 0.2454], ["Rh", "2e", 0.0958, 0.25, 0.5921], ["Hf", "2e", 0.6807, 0.25, 0.1628], ["S", "2e", 0.122, 0.25, 0.8615], ["S", "2e", 0.5415, 0.25, 0.8584], ["S", "2e", 0.7599, 0.25, 0.4507]], "relaxed_in": "r²SCAN", "starting_structure": "a calculated one from the Alexandria database"}, "ground_state": {"method": "r²SCAN", "program": "our DFT code", "energy_above_hull_meV_per_atom": 54, "magnetic_order": "none"}, "notes_on_the_results": {"notes": ["Part of Hf 5d lies far down, among the s bands, which pull its lower mark down to −11.8 eV, and can pull its centre too, which comes out at −4.37 eV, so neither is given as a value.", "Within 1.5 eV of the Fermi level the density of states, per eV and atom and averaged over about 0.1 eV, is highest (0.91) at the lower end of that range. Within 1.5 eV of the Fermi level it is lowest (0.098) at +1.25 eV."]}, "run_times": {"this_property": ["Our DFT code, r²SCAN single point with density of states (12 atoms, 200 k-points, 1,296-point k-mesh for the density of states): 72 s on 16 vCPUs (Intel Xeon)."]}}